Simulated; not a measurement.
{"formula": "LiTaCoGa", "space_group": "F-43m", "property": "band gap", "method": {"name": "HSE06, without phonons or spin–orbit coupling, but for the values that name the coupling", "program": "dft", "known_error": "In our tests on eight compounds of Cr, Fe, Co or Ni without moments, HSE06's gap was always wider than the measured one, by 0.5 to 2.3 eV, about as much as it lay above plain r²SCAN's."}, "notes": ["HSE06's band edges were sought on its k-mesh, at points where the ground state's bands lie at or near their edges, and where its own levels pointed to a narrower gap. So a place that symmetry doesn't fix is usually taken from those bands, and is only rough.", "The change that spin–orbit coupling makes to the gap is from HSE06 made self-consistent with it.", "Coordinates of k are in the reciprocal axes of the conventional cell.", "The remaining notes are on the crystal's structure and ground state.", "r²SCAN puts the magnetic metals Cr, Fe and Co too low in energy beside many of their compounds, so one that has been made can seem unstable, most of all where that element is among its competing phases."], "structure": {"cell": {"a": 5.871}, "sites": [["Li", "4a", 0, 0, 0], ["Ta", "4c", 0.25, 0.25, 0.25], ["Co", "4b", 0.5, 0.5, 0.5], ["Ga", "4d", 0.75, 0.75, 0.75]], "relaxed_in": "r²SCAN", "starting_structure": "a calculated one from the Open Quantum Materials Database"}, "values": {"band_gap_eV": 1.57, "gap_type": "indirect", "valence_top_at": "W", "conduction_bottom_at": "X", "least_direct_gap_eV": 2.01, "least_direct_gap_at": "near k = (1, 0.37, 0)", "band_gap_with_spin_orbit_eV": 1.43, "least_direct_gap_with_spin_orbit_eV": 1.86}, "ground_state": {"method": "r²SCAN", "program": "dft", "energy_above_hull_meV_per_atom": 45, "band_gap_eV": 1.23, "band_gap_with_spin_orbit_eV": 1.12, "magnetic_order": "none"}, "run_times": {"this_property": ["HSE06 single point with band energies, 2 runs (4 atoms): 6 s (4×4×4 k-mesh, bands at 1 k-point) and 12 s (7×7×7 k-mesh, bands at 4 k-points) on 16 vCPUs (Intel Xeon).", "HSE06+SOC single point with band energies (4 atoms, 4×4×4 k-mesh, bands at 1 k-point): 19 s on 16 vCPUs (Intel Xeon).", "Together these used 9.9 vCPU-minutes."]}}